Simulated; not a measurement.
{"formula": "Zr3Zn4Sn2", "space_group": "C2/m", "property": "Bader charges", "method": {"name": "r²SCAN, with Bader's analysis of the density", "program": "our DFT code", "known_error": "In our tests on over 100 crystals, our DFT code's and VASP's mean charges of an element differed by 0.01 e in the median, and by about 0.3 e at most, in perchlorates, where our DFT code's match a calculation with all the electrons."}, "notes": ["A Bader charge is not an oxidation state: in a salt it's usually smaller, and in an alloy it also counts how the atoms share the space.", "Our own script averages the atoms' charges, and gives any maximum of the density on a bond between two like atoms of a non-metal or metalloid to those atoms.", "Electrons between the atoms, as in an electride, count as an atom's unless the density has a maximum there.", "The values leave out spin–orbit coupling."], "values": {"mean_charges_e": {"Zr": 1.27, "Zn": -0.45, "Sn": -1.01}, "mean_basin_volumes_Å3": {"Zr": 16.4, "Zn": 16.8, "Sn": 26.3}}, "structure": {"cell": {"a": 10.232, "b": 4.42, "c": 8.283, "beta": 115.62}, "sites": [["Zr", "2a", 0, 0, 0], ["Zr", "4i", 0.3312, 0, 0.333], ["Zn", "4i", 0.0198, 0, 0.3667], ["Zn", "4i", 0.2533, 0, 0.9363], ["Sn", "4i", 0.3859, 0, 0.7218]], "relaxed_in": "r²SCAN", "starting_structure": "a calculated one from the Alexandria database"}, "ground_state": {"method": "r²SCAN", "program": "our DFT code", "energy_above_hull_meV_per_atom": 25, "magnetic_order": "none"}, "run_times": {"this_property": ["Our DFT code, r²SCAN single point with Bader charges (9 atoms, 576 k-points): 18 s on 16 vCPUs (AMD EPYC)."]}}